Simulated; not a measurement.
{"formula": "RaTa2O6", "space_group": "Pbam", "property": "refractive index and optical absorption", "method": {"name": "r²SCAN by independent particles, moved to HSE06's gap, without excitons, local fields, phonons or spin–orbit coupling", "program": "dft", "known_error": "In our tests on 54 crystals with direct gaps over 1.2 eV, it missed the refractive index measured below the gap by 3% on average, while Abbe numbers were about a quarter too high, and absorption near the edge was often only half the measured."}, "notes": ["The onsets share the error of HSE06's gap. In our tests on 35 oxides of early transition metals to which it gave over 4 eV, HSE06's gap was always wider than the measured one, mostly an edge of absorption, by 1.0 eV on average.", "The remaining notes are on the crystal's structure and ground state.", "Nearly all the compounds of Ra from which the hull is built are copies of like elements' compounds, so a missing competing phase is likelier than usual.", "In a wide-gap oxide of Ti, V, Nb, Ta, Mo or W, the gap in r²SCAN is typically 0 to 15% below the measured edge of absorption, by our tests."], "caution": "Some of these results are doubtful; see the notes after them.", "structure": {"cell": {"a": 6.213, "b": 10.467, "c": 3.933}, "sites": [["Ra", "2a", 0, 0, 0], ["Ta", "4h", 0.0471, 0.3496, 0.5], ["O", "4g", 0.0788, 0.3442, 0], ["O", "4h", 0.1291, 0.7997, 0.5], ["O", "4h", 0.1913, 0.5337, 0.5]], "relaxed_in": "r²SCAN", "starting_structure": "a guess, made by putting other elements into another crystal's structure, with its cell estimated from like compounds, by learned potentials and a fit to DFT's volumes"}, "values": {"refractive_index_at_long_wavelengths": 2.07, "electronic_permittivity": 4.29, "refractive_index_at_589_nm": 2.12, "refractive_index_at_589_nm_by_polarisation": {"along a": 2.09, "along b": 2.07, "along c": 2.2}, "birefringence_at_long_wavelengths": 0.102, "birefringence_at_589_nm": 0.121, "abbe_number": 32, "onset_of_direct_absorption_at_1_per_μm_eV": 5.02, "onset_above_band_gap_eV": 0.71, "onset_of_direct_absorption_at_10_per_μm_eV": 5.23, "direct_absorption_at_589_nm_per_μm": 0, "efficiency_of_an_ideal_solar_cell_0.5_μm_thick_by_direct_absorption_percent": 0.0}, "ground_state": {"method": "r²SCAN", "program": "dft", "energy_above_hull_meV_per_atom": 0, "magnetic_order": "none"}, "notes_on_the_results": {"notes": ["Every transition is moved up by 0.98 eV, which makes the least direct gap 4.94 eV, as in HSE06. The band gap in HSE06 is 4.31 eV, and without phonons nothing is absorbed between the two.", "The transition across r²SCAN's least direct gap, at Γ, is forbidden or nearly so: its Kane energy 2|p|²/m is under 0.01 eV. The first transition at that point whose mean Kane energy is 1 eV or more lies 0.32 eV higher.", "Some polarisation reaches 1 per μm at 4.99 eV, and at 5.29 eV all of them do, a spread of 0.30 eV. By axis, it is first reached at 5.24 eV along a, 5.29 eV along b and 4.99 eV along c.", "Up to 12 eV, the mean ε₂, smoothed by 0.1 eV, has peaks of 7.2 at 7.4 eV and 4.7 at 11.2 eV.", "Spin–orbit coupling, which is left out, narrows the least direct gap by 0.11 eV, and may move the onsets by as much.", "The remaining notes are on the crystal's structure and ground state.", "The crystal's relaxation began in space group P2_1/c with 18 atoms in the primitive cell, and ended within 0.03 Å of the higher symmetry of space group Pbam."]}, "run_times": {"this_property": ["HSE06 single point with band energies (18 atoms, 30 k-points, bands at 6 k-points): 25 s on 32 vCPUs (Intel Xeon).", "r²SCAN single point with independent-particle optics, 2 runs (18 atoms, 60 k-points): 23 s (1 k-point for the optics, 62 empty bands) and 7.6 min (85 empty bands, k·p interpolation between the k-points) on 4 vCPUs (Intel Xeon).", "Together these used 45 vCPU-minutes."]}}